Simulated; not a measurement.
{"formula": "Zn2HfO4", "space_group": "C2/m", "property": "Raman spectrum", "method": {"name": "harmonic modes at Γ, from force constants, Born charges and Raman tensors by perturbation theory in r²SCAN, with Placzek's formula for a powder's areas at 532 nm and 300 K, off resonance", "program": "The DFT code, with our own scripts for the modes, their symmetries and their areas", "known_error": "In our tests on 40 insulators, half of 110 measured Raman lines were met within 1.4%, and nine in ten within 7%; the line of largest area was the one that is measured strongest in 8 of 10 crystals (whose spectra we took from memory), and no efficiency was set against a measured one."}, "notes": ["Strongest means of largest area. Widths aren't calculated, and a narrow line may stand taller.", "Only a few kinds of bond are examined in naming a mode's motion, so it may also stretch others.", "The values leave out spin–orbit coupling.", "The remaining notes are on the crystal's structure and ground state.", "The gap in r²SCAN is typically 20 to 30% too narrow, by our tests."], "caution": "Some of these results are doubtful; see the notes after them.", "structure": {"cell": {"a": 11.036, "b": 3.248, "c": 5.208, "beta": 107.43}, "sites": [["Zn", "4i", 0.3345, 0, 0.4068], ["Hf", "2a", 0, 0, 0], ["O", "4i", 0.1448, 0, 0.3671], ["O", "4i", 0.4151, 0, 0.1344]], "relaxed_in": "r²SCAN", "starting_structure": "a calculated one from the Alexandria database"}, "values": {"lines_allowed_by_symmetry": 9, "strongest_line_cm-1": 84, "strongest_line_percent_of_area": 39, "strongest_line_efficiency_1e-9_per_cm_per_sr": 68, "total_efficiency_1e-9_per_cm_per_sr": 170, "lines": [{"frequency_cm-1": 84, "symmetry": "Ag", "area_percent_of_strongest": 100, "kinetic_energy_and_motion": "Zn 75%, O 25%"}, {"frequency_cm-1": 143, "symmetry": "Bg", "area_percent_of_strongest": "<1", "kinetic_energy_and_motion": "Zn 92%"}, {"frequency_cm-1": 206, "symmetry": "Ag", "area_percent_of_strongest": 16, "kinetic_energy_and_motion": "O 60%, Zn 40%"}, {"frequency_cm-1": 279, "symmetry": "Ag", "area_percent_of_strongest": 4, "kinetic_energy_and_motion": "Zn 80%, O 20%"}, {"frequency_cm-1": 392, "symmetry": "Ag", "area_percent_of_strongest": 7, "kinetic_energy_and_motion": "O 100%"}, {"frequency_cm-1": 440, "symmetry": "Bg", "area_percent_of_strongest": 75, "kinetic_energy_and_motion": "O 99%"}, {"frequency_cm-1": 484, "symmetry": "Bg", "area_percent_of_strongest": 12, "kinetic_energy_and_motion": "O 93%; stretches Zn–O"}, {"frequency_cm-1": 616, "symmetry": "Ag", "area_percent_of_strongest": 36, "kinetic_energy_and_motion": "O 97%; stretches Zn–O"}, {"frequency_cm-1": 737, "symmetry": "Ag", "area_percent_of_strongest": 4, "kinetic_energy_and_motion": "O 98%; stretches Zn–O"}], "optical_modes_by_where_symmetry_allows_them": {"Raman": "6Ag + 3Bg", "infrared": "3Au + 6Bu"}, "mean_electronic_permittivity": 3.9}, "ground_state": {"method": "r²SCAN", "program": "dft", "energy_above_hull_meV_per_atom": 68, "magnetic_order": "none"}, "notes_on_the_results": {"notes": ["The line at 440 cm⁻¹ is 75% as strong as the strongest, so the calculation's error could make them change places.", "For the three strongest lines, the sites with at least 15% of the kinetic energy are: Zn (75%) in the Ag line at 84 cm⁻¹; O2 (88%) in the Bg line at 440 cm⁻¹; O1 (80%) and O2 (17%) in the Ag line at 616 cm⁻¹. An element's sites are numbered in the structure's order.", "A separate calculation of its harmonic spectrum, by frozen waves, found no imaginary mode at its own wavevectors."]}, "run_times": {"this_property": ["r²SCAN DFPT Γ-point phonons, permittivity and Born charges with their ground state (7 atoms, 120 k-points, further k-points of its own for the field's response): 26 s on 4 vCPUs (AMD EPYC 9R45).", "r²SCAN DFPT Raman tensors and χ⁽²⁾ with their ground state (7 atoms, 75 k-points, 320-point k-mesh for the density and further k-points of its own for the field's response): 1.7 min on 16 vCPUs (Intel Xeon).", "Together these used 29 vCPU-minutes."]}}